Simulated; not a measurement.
{"formula": "CoMnS4", "space_group": "P2_1/c", "property": "a calculation that gave no result", "of": {"calculation": "magnetocrystalline anisotropy", "settings": {"functional": "r2SCAN", "self-consistent": false}}, "method": {"name": "magnetocrystalline anisotropy, for the crystal as relaxed in r²SCAN", "program": "dft"}, "notes": ["The remaining notes are on the crystal's structure and ground state.", "Without a U, r²SCAN can turn an insulating sulfide or selenide with moments into a metal, as r²SCAN did GaV₄S₈ in our tests, though most such metals had no gap in HSE06 either.", "r²SCAN can give a metal moments that are too large, or that the real one lacks, and can choose the wrong order."], "structure": {"cell": {"a": 6.461, "b": 4.56, "c": 6.512, "beta": 116.78}, "sites": [["Co", "2a", 0, 0, 0], ["Mn", "2d", 0.5, 0, 0.5], ["S", "4e", 0.1936, 0.1962, 0.8124], ["S", "4e", 0.3139, 0.691, 0.1915]], "relaxed_in": "r²SCAN", "starting_structure": "a calculated one from the Alexandria database"}, "ground_state": {"method": "r²SCAN", "program": "dft", "energy_above_hull_meV_per_atom": 112, "magnetic_order": "ferrimagnetic"}, "notes_on_the_results": {"notes": ["The anisotropy is not settled, since the spins' response to spin–orbit coupling comes out unstable. An unstable response may be the method's fault, or the calculated collinear order may be no minimum."]}, "run_times": {"this_calculation": ["r²SCAN single point with force-theorem magnetic anisotropy, stopped by an error, 3 runs (12 atoms, 252 k-points, spin-polarised): 48 s to 1.9 min each on 16 vCPUs (AMD EPYC), summing to 3.7 min."]}}